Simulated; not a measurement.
{"formula": "Zr3Pt2AuZn3", "space_group": "P-62m", "property": "plasma frequency and Fermi velocity", "method": {"name": "r²SCAN", "program": "The DFT code and BoltzTraP2 26.3.1", "known_error": "In our tests on 28 metals, its plasma frequencies missed the measured ones by 13% in the median and were mostly too high, most of all in the magnets Fe and FeSn, at 1.7 and 2.6 times the measured."}, "notes": ["BoltzTraP2 interpolated the bands from 294 irreducible k-points. The sums over the Fermi surface are at 300 K, without spin–orbit coupling. The plasma frequency is Drude's, unscreened. All electrons are taken to have one mean free path λ, which isn't calculated. Correlations that make electrons heavier are left out."], "values": {"plasma_frequency_eV": 3.47, "rms_fermi_velocity_1e5_m_per_s": 3.67, "resistivity_times_mean_free_path_1e-16_ohm_m2": 17.6, "lowest_plasma_frequency_eV": 2.2, "highest_plasma_frequency_eV": 5.15, "resistivity_times_mean_free_path_along_best_axis_1e-16_ohm_m2": 9.11, "resistivity_times_mean_free_path_along_worst_axis_1e-16_ohm_m2": 33.1}, "structure": {"cell": {"a": 7.259, "c": 3.471}, "sites": [["Zr", "3f", 0.4019, 0, 0], ["Pt", "2d", "1/3", "2/3", 0.5], ["Au", "1a", 0, 0, 0], ["Zn", "3g", 0.7281, 0, 0.5]], "relaxed_in": "r²SCAN", "starting_structure": "a calculated one from the Open Quantum Materials Database"}, "ground_state": {"method": "r²SCAN", "program": "dft", "energy_above_hull_meV_per_atom": 0, "magnetic_order": "none"}, "notes_on_the_results": {"notes": ["The plasma frequency is 2.20 eV in the ab plane and 5.15 along c, with a root mean square of 3.47. On their own k-mesh, these sums have 0.60 states per eV and atom at the Fermi level.", "The resistivity times λ is 33.1 × 10⁻¹⁶ Ω m² in the ab plane and 9.11 along c, with a harmonic mean of 17.6."]}, "run_times": {"this_property": ["r²SCAN single point with band energies, 2 runs (9 atoms, 396 k-points): 18 s (bands at 56 k-points) and 35 s (bands at 120 k-points) on 4 vCPUs (AMD EPYC).", "r²SCAN single point with band energies, 3 runs (9 atoms, 396 k-points): from 14 s (bands at 294 k-points) to 19 s (bands at 320 k-points) on 16 vCPUs (AMD EPYC), summing to 49 s.", "BoltzTraP2, band interpolation and Boltzmann transport, 3 runs (9 atoms, 6 bands): from 5 s (56 irreducible k-points) to 7 s (294 irreducible k-points) on 4 vCPUs (AMD EPYC), summing to 17 s.", "Together these used 18 vCPU-minutes."]}}